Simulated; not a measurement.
{"material": "rutile TiO₂ with 1 La for Ti and 1 P for Ti in 16 formula units, in the lowest arrangement found, stress-free", "wanted": "its permittivity, soft modes and gap, as a capacitor's dielectric", "series": ["rutile TiO₂ with 1 M for Ti and 1 P for Ti in 16 formula units, in the lowest arrangement found, stress-free: M changes", "rutile TiO₂ with 1 La for Ti in 16 formula units, made neutral, in the lowest arrangement found, stress-free: what makes it neutral changes", "rutile TiO₂ with 1 La for Ti and 1 M for Ti in 16 formula units, in the lowest arrangement found, stress-free: M changes", "rutile TiO₂ with n times 1 La for Ti and 1 P for Ti, in the lowest arrangement found, stress-free: the share changes"], "method": "Plane-wave PAW DFT in VASP 6.6.1 (a patched build, r10), at 0 K and without spin, in a neutral periodic cell, Ti₁₄LaPO₃₂. It has a cutoff of 600 eV, mostly the GW potentials, a correction for Pulay stress, and 8 k-points, moved a quarter of a step off Γ. The learned potential PET-MAD relaxed all 6 distinct arrangements of the added and missing atoms. It then searched for distortions from 190 shaken starts, and PBEsol relaxed its lowest 4 minima and went on from the lowest. The arrangements had two searches, of which the second and longer favoured symmetric ones, and replaced the first only if PBEsol put it 3 meV per formula unit lower. Each functional relaxed the atoms and the lattice itself, and went on downhill wherever a vibration at Γ was unstable, alone or with a strain, whose stiffness was taken from the learned potential. So only distortions with this cell's period were tried. Force constants are by central differences: along all 141 directions in PBEsol, and along the soft and polar ones (17 in r²SCAN+rVV10 and 22 in the LDA) in the others, with PBEsol's between the rest. Optical permittivities and Born charges are by perturbation theory, which VASP doesn't have for meta-GGAs. So each permittivity that is labelled r²SCAN+rVV10 has that functional's structure and forces, but PBEsol's optical part and Born charges on that structure. For fields of 1 MV/cm, the atoms are relaxed at fixed strain under the field's forces on their zero-field Born charges, with the symmetry that the field leaves. Gaps are on a finer mesh through Γ. A hybrid's is for the r²SCAN+rVV10 structure, as PBEsol's gap there plus the hybrid's change from it on a coarse mesh. The dielectric-dependent hybrid is PBE0 with its share of exact exchange set to 1 over PBEsol's mean optical permittivity there.", "definitions": "Permittivities are relative and at fixed strain, for one domain with classical ions at 0 K, and have no part from moving walls, hopping defects or carriers. a, b and c are the conventional axes of the ideal rutile structure, as this cell deforms them. Where it shears them, values along a, b and c are along the three perpendicular directions that lie nearest to them. A mean is a third of the trace. A numerical range is for every force constant being 0.1 eV/Å² stiffer or softer, and a permittivity is given as over a value where a direction that carries a dipole is too flat to resolve. The permittivity between two fields is the change in electric displacement over the change in field, each applied to the relaxed cell. An axis's soft mode is the lowest transverse vibration that gives at least a tenth of the ions' permittivity along it, or else the one that gives most. Where several give about a tenth, a slight change in the forces can change which that is. A negative frequency is an imaginary one. A polar distortion is one that allows a polarisation which the ions on their ideal sites wouldn't, and may be only a dopant's off-centring. Shifts are from the nearest ideal sites, less the anions' mean shift. Their polarisation has no part from the electrons, and includes that of the atoms that move around a dopant or vacancy, which isn't ferroelectricity. Space groups hold within 0.012 Å, and coordinations are Hoppe's effective ones. A cell's framework is the bonds of the cations on Ti's sites, up to 1.3 times each one's mean length. The cell counts as its phase while it keeps most of the ideal framework's bonds, gains few others, and keeps roughly its shape, so it may be tilted, distorted, or rebuilt around a dopant.", "known_errors": ["Against measurements, where the first method is judged by marks that were set beforehand. In these checks alone, a cell with any polar distortion counts as having a 1/ε of 0, since none of the measured crystals is ferroelectric.", "1/ε of rutile, anatase, SnO₂ and GeO₂ at room temperature, in r²SCAN+rVV10, PBEsol and the LDA: 7 values are off by a mean 27%, 31% and 21%, or with signs −23%, −31% and −19% (mark 20%). That misses.", "1/ε of rutile, titanates and BaZrO₃ under 50 K, in r²SCAN+rVV10, PBEsol and the LDA: 6 values are off by a mean 32%, 49% and 31%, or with signs −27%, −49% and −2.7% (mark 20%). That misses.", "1/ε between undoped oxides or their axes, in r²SCAN+rVV10, PBEsol and the LDA: 20 changes are off by 23%, 24% and 26% of their mean size (mark 50%); the sign is right in 20, 20 and 20 of 20 (mark 80%). That passes. Scored again afterwards, with each polar cell's own permittivity: 20 changes are off by 24%, 26% and 26% of their mean size; the sign is right in 20, 19 and 20 of 20.", "1/ε with doping or alloying, in rutile, perovskites and MgO, where Al in rutile has only a sign, in r²SCAN+rVV10, PBEsol and the LDA: 7 changes are off by 132%, 122% and 136% of their mean size (mark 50%); the sign is right in 8, 5 and 7 of 10 (mark 80%). That misses. Scored again afterwards, with each polar cell's own permittivity: 7 changes are off by 62%, 72% and 63% of their mean size; the sign is right in 8, 6 and 7 of 10.", "SrTiO₃'s permittivity between ±1 MV/cm at room temperature, from a fit that is probably extrapolated, and which of two directions in rutile a field lowers more, in r²SCAN+rVV10, PBEsol and the LDA: 1 value is off by 39%, 54% and 17%, or with signs 39%, 54% and 17% (mark 30%); the sign is right in 1, 1 and 1 of 1 (mark 100%). That misses.", "Undoped oxides' soft modes at room temperature, in r²SCAN+rVV10, PBEsol and the LDA: 11 values are off by a mean 17%, 27% and 15%, or with signs −14%, −27% and −9% (mark 15%). That misses.", "Undoped oxides' lattice constants at room temperature, in r²SCAN+rVV10, PBEsol and the LDA: 12 values are off by a mean 0.2%, 0.3% and 1.2%, or with signs −0.2%, −0.3% and −1.2% (mark 0.5%). That passes.", "Undoped oxides' optical permittivity, which for the first method is PBEsol's on its structure, in r²SCAN+rVV10, PBEsol and the LDA: 7 values are off by a mean 15%, 16% and 15%, or with signs 15%, 16% and 15% (mark 10%). That misses.", "Undoped oxides' gaps, mostly optical ones, in HSE06, the dielectric-dependent hybrid, r²SCAN+rVV10, PBEsol and the LDA: 18 values are off by a mean 8%, 6%, 29%, 42% and 40%, or with signs −2.6%, 3.0%, −29%, −42% and −40% (mark 10%); 11 changes are off by 38%, 20%, 38%, 48% and 43% of their mean size (mark 50%); the sign is right in 10, 11, 10, 9 and 10 of 11 (mark 80%). That passes.", "Undoped rutile TiO₂ is much too soft here. Its permittivity in r²SCAN+rVV10 is about 270 along a and 440 along c, against a measured 90 and 167 at room temperature, and 115 and 251 at 4 K (Samara and Peercy). So it probably turns polar too readily with strain or dopants. In PBEsol even the stress-free crystal distorts, by its vibration at (½, ½, ¼), which the real one doesn't.", "A ferroelectric cell's permittivity is that of one frozen domain. So a dopant or strain that makes it more polar can lower it here, and yet raise it at room temperature, by bringing the Curie point nearer. No such permittivity has a check against measurements.", "A finer k-mesh moved a soft mode's force constant by up to 0.1 eV/Å² in rutile, anatase and SrTiO₃, which is about 3% of a permittivity of 100, and 30% of one of 1,000. Equivalent axes can differ by as much. Four cases were repeated whole on finer meshes, which moved their gaps by under 1%.", "In the first 63 repeats in Quantum ESPRESSO, with other potentials, PBEsol's 1/ε differed by a median 3%. Soft crystals differed more: KTaO₃'s permittivity was about 330 here and 2,500 there, and BaO's 109 and 75.", "A doped cell is one arrangement, and not an average over them. So the arrangement, and the cell's shape, can decide the sign of a change, and of a trend with the share.", "The learned potential slightly favours polar forms. Of the first 135 cells that were searched again from another seed, two ended lower, by 1 and 4 meV per formula unit. "], "doubts": ["Some of these results are doubtful; see the notes after them."], "static_permittivity_along_a_b_c": {"r²SCAN+rVV10": [74.2, 66.0, 98.8], "PBEsol": [71.9, 64.9, 99.0], "LDA": [75.4, 64.1, 103]}, "mean_static_permittivity": {"r²SCAN+rVV10": 79.7, "PBEsol": 78.6, "LDA": 80.7}, "principal_static_permittivities": {"r²SCAN+rVV10": [37.8, 94.1, 107], "PBEsol": [33.6, 95.8, 106], "LDA": [47.8, 79.6, 115]}, "optical_permittivity_along_a_b_c": {"PBEsol on the r²SCAN+rVV10 structure": [6.38, 6.22, 7.12], "PBEsol": [6.28, 6.12, 7.05], "LDA": [6.56, 6.39, 7.25]}, "along c (the most polarisable axis in PBEsol)": {"static_permittivity's_numerical_range": {"r²SCAN+rVV10": [93.8, 105], "PBEsol": [93.8, 105], "LDA": [97.3, 109]}, "permittivity_between_fields_of_±1_MV_per_cm": {"r²SCAN+rVV10": 107, "PBEsol": 104, "LDA": 114}, "polarisation_gained_in_each_field_uC_per_cm2": {"r²SCAN+rVV10": [11.28, 7.54], "PBEsol": [10.57, 7.75], "LDA": [12.24, 7.78]}, "energy_stored_in_each_field_J_per_cm3": {"r²SCAN+rVV10": [6.2, 3.61], "PBEsol": [5.66, 3.73], "LDA": [6.81, 3.71]}}, "soft_mode_along_a_b_c_per_cm": {"r²SCAN+rVV10": [46, 46, 83], "PBEsol": [44, 44, 76], "LDA": [49, 49, 82]}, "its_share_of_the_ions'_permittivity": {"r²SCAN+rVV10": [0.19, 0.18, 0.14], "PBEsol": [0.19, 0.17, 0.14], "LDA": [0.14, 0.11, 0.22]}, "the_cell's_lowest_and_highest_optical_vibration_per_cm": {"PBEsol": [44, 1061]}, "gap_eV": {"r²SCAN+rVV10": 2.54, "PBEsol": 2.2, "LDA": 2.1, "HSE06": 3.72, "dielectric-dependent hybrid": 3.55}, "dielectric-dependent_hybrid's_share_of_exact_exchange": 0.152, "space_group": {"r²SCAN+rVV10": "P1, with a polar distortion", "PBEsol": "P1, with a polar distortion", "LDA": "P1, with a polar distortion"}, "a_b_c_A": {"r²SCAN+rVV10": [4.686, 4.62, 3.008], "PBEsol": [4.7, 4.635, 2.998], "LDA": [4.64, 4.577, 2.976]}, "angles_deg": {"r²SCAN+rVV10": [89.5, 89.0, 88.8], "PBEsol": [89.3, 88.9, 88.4], "LDA": [89.6, 89.2, 89.0]}, "volume_per_formula_unit_A3": {"r²SCAN+rVV10": 32.55, "PBEsol": 32.64, "LDA": 31.59}, "mean_polar_shift_of_Ti_along_a_b_c_A": {"r²SCAN+rVV10": [-0.076, -0.056, -0.078], "PBEsol": [-0.086, -0.064, -0.084], "LDA": [-0.063, -0.046, -0.073]}, "polarisation_of_the_ions'_shifts_by_formal_charges_uC_per_cm2": {"r²SCAN+rVV10": 34.5, "PBEsol": 36.8, "LDA": 32.1}, "what_explains_them_in_r²SCAN+rVV10": {"by_element": {"Ti": {"mean_bond_A": 1.933, "shortest_bond_A": 1.733, "coordination": 5.3, "largest_shift_A": 0.26, "mean_PBEsol_born_charge_along_a_b_c_e": [5.74, 5.59, 6.56]}, "P": {"mean_bond_A": 1.542, "shortest_bond_A": 1.535, "coordination": 4.0, "largest_shift_A": 0.82, "mean_PBEsol_born_charge_along_a_b_c_e": [3.76, 4.03, 4.83]}, "La": {"mean_bond_A": 2.342, "shortest_bond_A": 2.29, "coordination": 6.0, "largest_shift_A": 0.39, "mean_PBEsol_born_charge_along_a_b_c_e": [4.25, 4.01, 5.41]}, "O": {"largest_shift_A": 0.73, "mean_PBEsol_born_charge_along_a_b_c_e": [-2.76, -2.7, -3.19]}}, "framework's_bonds": {"ideal": 96, "lost": 3, "new": 1}, "valence_edge": {"over_the_mean_potential_at_the_oxygen_cores_eV": 122.73, "elements'_shares": {"O": 0.97}}, "conduction_edge": {"over_the_mean_potential_at_the_oxygen_cores_eV": 125.27, "elements'_shares": {"Ti": 0.94, "O": 0.05}}}, "changes": {"from": "rutile TiO₂, stress-free", "1000 over the mean static permittivity": {"r²SCAN+rVV10": 9.5, "PBEsol": 10.6, "LDA": 8.3, "methods_agree_on_the_sign": "yes"}, "the permittivity between fields of ±1 MV/cm along the most polarisable axis": {"r²SCAN+rVV10": -197.0, "PBEsol": -311.0, "LDA": -158.0, "methods_agree_on_the_sign": "yes"}, "the gap, in eV": {"r²SCAN+rVV10": 0.33, "PBEsol": 0.33, "LDA": 0.26, "HSE06": 0.32, "dielectric-dependent hybrid": 0.55, "methods_agree_on_the_sign": "yes"}}, "r²SCAN+rVV10_structure": {"cell_A": [[4.786, 4.697, 6.075], [4.686, 4.644, -5.955], [-4.685, 4.543, -6.033]], "fractional_positions": {"Ti": "0.1171 0.3740 0.9997; 0.9879 0.0043 0.9928; 0.3625 0.1364 0.9882; 0.9870 0.5070 0.4973; 0.3752 0.6456 0.5076; 0.6007 0.3856 0.4942; 0.5140 0.9958 0.4999; 0.8670 0.1228 0.5098; 0.2460 0.7362 0.0237; 0.6093 0.8795 0.9875; 0.5119 0.4748 0.0181; 0.8641 0.6385 0.9953; 0.7456 0.2359 0.9964; 0.7342 0.7421 0.4933", "P": "0.1057 0.8216 0.5795", "La": "0.2118 0.2410 0.4738", "O": "0.0969 0.0172 0.4998; 0.2209 0.3160 0.7017; 0.5021 0.0074 0.7005; 0.0087 0.5342 0.2907; 0.1125 0.5902 0.0183; 0.3059 0.2091 0.2874; 0.1576 0.1555 0.9920; 0.3610 0.3492 0.0078; 0.5990 0.1024 0.9868; 0.0351 0.9660 0.8019; 0.2639 0.7111 0.8097; 0.1360 0.7057 0.5013; 0.3822 0.8437 0.4979; 0.5228 0.4793 0.8030; 0.2194 0.7835 0.1946; 0.4057 0.4161 0.4896; 0.5909 0.6023 0.4985; 0.7757 0.2399 0.7878; 0.4816 0.5373 0.1926; 0.6616 0.1574 0.4990; 0.8798 0.3310 0.4973; 0.7296 0.2675 0.1973; 0.9601 0.0440 0.1624; 0.7374 0.7710 0.7006; 0.9668 0.5219 0.7005; 0.5434 0.9730 0.3003; 0.3932 0.9233 0.9703; 0.7645 0.7255 0.3013; 0.6564 0.6540 0.9978; 0.8461 0.8630 0.9846; 0.9296 0.3954 0.0369; 0.9136 0.8655 0.5328"}}, "notes_on_the_results": {"doubts": ["The rutile cell is partly rebuilt, since its framework has 1 bond that the ideal phase lacks.", "In r²SCAN+rVV10, PBEsol and the LDA the cell is polar, so its permittivity may be a frozen ferroelectric's, and far from that at room temperature."]}, "run_times": ["a search with the learned potential PET-MAD, 3 runs (48 atoms): 275 to 463 s each on 16 vCPUs (AMD EPYC, Intel Xeon).", "a search with the learned potential PET-MAD, 3 runs (48 atoms): 353 to 601 s each on 32 vCPUs (AMD EPYC).", "PBEsol relaxation in VASP, 19 runs (48 atoms): 92 to 1,263 s each on 32 vCPUs (AMD EPYC, Intel Xeon).", "PBEsol forces on displaced atoms in VASP, 35 runs (48 atoms): 1,141 to 3,681 s each on 32 vCPUs (AMD EPYC, Intel Xeon).", "r²SCAN+rVV10 relaxation in VASP, 6 runs (48 atoms): 640 to 2,194 s each on 32 vCPUs (AMD EPYC, Intel Xeon).", "PBEsol permittivity and Born charges by perturbation theory in VASP, 3 runs (48 atoms): 2,832 to 7,272 s each on 32 vCPUs (AMD EPYC).", "r²SCAN+rVV10 forces on displaced atoms in VASP, 19 runs (48 atoms): 678 to 2,401 s each on 32 vCPUs (AMD EPYC, Intel Xeon).", "r²SCAN+rVV10 relaxation under constant forces in VASP, 4 runs (48 atoms): 1,258 to 2,131 s each on 32 vCPUs (AMD EPYC).", "r²SCAN+rVV10 levels on a fine mesh in VASP (48 atoms): 1,614 s on 32 vCPUs (AMD EPYC).", "PBEsol relaxation under constant forces in VASP, 2 runs (48 atoms): 551 to 1,225 s each on 32 vCPUs (AMD EPYC, Intel Xeon).", "PBEsol levels on a fine mesh in VASP, 4 runs (48 atoms): 703 to 1,219 s each on 32 vCPUs (AMD EPYC).", "LDA relaxation in VASP, 3 runs (48 atoms): 280 to 1,165 s each on 32 vCPUs (AMD EPYC).", "LDA forces on displaced atoms in VASP, 14 runs (48 atoms): 136 to 2,143 s each on 32 vCPUs (AMD EPYC, Intel Xeon).", "LDA permittivity and Born charges by perturbation theory in VASP (48 atoms): 3,842 s on 32 vCPUs (Intel Xeon).", "LDA relaxation under constant forces in VASP, 2 runs (48 atoms): 874 to 1,092 s each on 32 vCPUs (AMD EPYC).", "LDA levels on a fine mesh in VASP (48 atoms): 782 s on 32 vCPUs (AMD EPYC).", "HSE06 single point in VASP, 3 runs (48 atoms): 1,665 to 2,101 s each on 32 vCPUs (AMD EPYC, Intel Xeon).", "dielectric-dependent hybrid single point in VASP (48 atoms): 1,415 s on 32 vCPUs (AMD EPYC)."]}